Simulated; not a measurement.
{"formula": "Cs2Cu3PdF12", "space_group": "R-3m", "property": "altermagnetism and spin splitting", "method": {"name": "r²SCAN+U (U = 3 eV on Cu)", "program": "dft", "known_error": "Its classing of a given order agreed with a second analysis for all 137 antiferromagnets in our tests, so it is as sure as the calculated order and structure."}, "notes": ["These values belong to the calculated collinear order, which may well not be the real one, and another order would have others.", "The remaining notes are on the crystal's structure and ground state.", "In our tests on five chlorides and bromides, the gap in r²SCAN with a U was up to 1.5 eV too narrow. We have tested no fluoride, whose gap may be several eV too narrow.", "r²SCAN+U can choose the wrong magnetic order, or give one to a crystal that really has none.", "Where Cu is beyond divalent, the gap and the moments can be false: r²SCAN with a U gave both to LaCuO₃, whose films are paramagnetic metals (Wang et al., arXiv:2504.07369, 2025)."], "caution": "The crystal's structure or ground state is in some doubt; see the notes after the results.", "values": {"is_altermagnet": false, "largest_spin_moment_within_a_sphere_μB": 0.8}, "structure": {"cell": {"a": 7.08, "c": 19.836}, "sites": [["Cs", "6c", 0, 0, 0.3883], ["Cu", "9d", 0.5, 0, 0.5], ["Pd", "3a", 0, 0, 0], ["F", "18h", 0.1302, 0.8698, 0.1865], ["F", "18h", 0.1302, 0.8698, 0.9459]], "relaxed_in": "r²SCAN+U (U = 3 eV on Cu)", "starting_structure": "a calculated one from the Alexandria database"}, "ground_state": {"method": "r²SCAN+U", "program": "dft", "energy_above_hull_meV_per_atom": 0, "magnetic_order": "antiferromagnetic"}, "notes_on_the_results": {"notes": ["In the calculated order, spins are opposed in 2/3 of the Cu–Cu pairs at 3.54 Å. The real crystal's pattern can be another.", "It isn't an altermagnet, since a translation takes one spin's atoms to the other's, which makes the two spins' bands the same at every k-point. None of the orders that were searched is one.", "The remaining notes are on the crystal's structure and ground state.", "In its magnetic order, a distortion shifts atoms by up to 0.02 Å, which is averaged out in the structure that is given."]}}